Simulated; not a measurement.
{"formula": "NiIr5Ga4", "space_group": "P4/mmm", "property": "orbital make-up of the electronic states", "method": {"name": "r²SCAN, with Löwdin's projections of the states", "program": "our DFT code", "known_error": "In our tests on 61 crystals, our DFT code and VASP agreed within 0.05 eV on a centre and 1 point on a share nine times in ten, but another choice of orbitals often changes a share by 10 to 60% of itself, and typically moves a centre by 0.1 eV, or by 0.3 for an early metal's d and 0.7 for a metal's p."}, "notes": ["Our DFT code projects the states on free atoms' orbitals, made orthogonal by Löwdin's method, and our own script averages over energy, so counts and shares are approximate.", "A shell's centre is the mean energy of the middle 80% of its filled states, over all its element's atoms, and its marks are the means around their 10% and 90% points. Its count includes its share of the bonds, so a formally empty shell has one too.", "Energies are from the Fermi level, and states are counted down to −12 eV, or −17 for Ga 4s and Ga 4p. A shell may have gaps between its marks, so its centre is a mean and needn't be a level. Weight in a distant band can pull a mark far out, and the centre too.", "Densities of states are of both spins, and are converged to about 5%, except beside narrow peaks and in dips. Those at the Fermi level are averaged over about 0.1 eV, so beside a steep edge they take in its tail.", "The rest of the states lies in shells that aren't named, such as most elements' outer s, or in no orbital, as between the atoms. Most metals' empty p shells aren't projected on, so their neighbours' counts and shares take in part of that weight.", "These states are calculated without spin–orbit coupling, which would split Ir 5d.", "The remaining notes are on the crystal's structure and ground state.", "r²SCAN can give a metal moments that are too large, or that the real one lacks, and can choose the wrong order."], "caution": "The crystal's structure or ground state is in some doubt; see the notes after the results.", "values": {"filled_shells": {"Ni 3d": {"electrons_per_atom": 8.6, "centre_eV": -2.42, "lower_mark_eV": -4.8, "upper_mark_eV": -0.8}, "Ir 5d": {"electrons_per_atom": 8.1, "centre_eV": -3.53, "lower_mark_eV": -6.3, "upper_mark_eV": -1.4}, "Ga 4s": {"electrons_per_atom": 1.0, "centre_eV": -8.65, "lower_mark_eV": -11.3, "upper_mark_eV": -4.6}, "Ga 4p": {"electrons_per_atom": 2.2, "centre_eV": -5.49, "lower_mark_eV": -9.7, "upper_mark_eV": -2.1}}, "states_at_the_fermi_level_per_eV_per_atom": 0.33, "mean_states_per_eV_per_atom_in_ranges_from_the_fermi_level": {"−1.5 to 0 eV": 0.55, "−0.3 to 0 eV": 0.27, "0 to 0.3 eV": 0.43, "0 to 1.5 eV": 0.51}, "shares_at_the_fermi_level_percent": {"Ir 5d": 54, "Ni 3d": 31, "Ga 4p": 7, "Ga 4s": 4, "the rest": 5}, "states_at_the_fermi_level_per_eV_per_atom_of_its_element": {"Ni 3d": 1.02, "Ir 5d": 0.35, "Ga 4s": 0.029, "Ga 4p": 0.053}}, "structure": {"cell": {"a": 3.018, "c": 14.917}, "sites": [["Ni", "1a", 0, 0, 0], ["Ir", "1d", 0.5, 0.5, 0.5], ["Ir", "2h", 0.5, 0.5, 0.0968], ["Ir", "2h", 0.5, 0.5, 0.2986], ["Ga", "2g", 0, 0, 0.1925], ["Ga", "2g", 0, 0, 0.3978]], "relaxed_in": "r²SCAN", "starting_structure": "a calculated one from the Alexandria database"}, "ground_state": {"method": "r²SCAN", "program": "our DFT code", "energy_above_hull_meV_per_atom": 30, "magnetic_order": "ferromagnetic", "kind_of_order_is_decided_in_this_method": false}, "notes_on_the_results": {"notes": ["Within 1.5 eV of the Fermi level the density of states, per eV and atom and averaged over about 0.1 eV, is highest (0.98) at −1.45 eV. Within 1.5 eV of the Fermi level it is lowest (0.27) at −0.20 eV.", "The remaining notes are on the crystal's structure and ground state.", "The magnetic order is undecided, since the lowest states are too close to rank with confidence."]}, "run_times": {"this_property": ["Our DFT code, r²SCAN single point with density of states (10 atoms, 432 k-points, 2,420-point k-mesh for the density of states, spin-polarised): 42 s on 16 vCPUs (AMD EPYC)."]}}